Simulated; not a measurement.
{"formula": "Ti2MoFe", "space_group": "P4/mmm", "property": "plasma frequency and Fermi velocity", "method": {"name": "r²SCAN", "program": "The DFT code and BoltzTraP2 26.3.1", "known_error": "In our tests on 28 metals, its plasma frequencies missed the measured ones by 13% in the median and were mostly too high, most of all in the magnets Fe and FeSn, at 1.7 and 2.6 times the measured."}, "notes": ["BoltzTraP2 interpolated the bands from 1088 irreducible k-points. The sums over the Fermi surface are at 300 K, without spin–orbit coupling. The plasma frequency is Drude's, unscreened. All electrons are taken to have one mean free path λ, which isn't calculated. Correlations that make electrons heavier are left out.", "These are the figures of the magnetic order that is given, and can change much with that order.", "The remaining notes are on the crystal's structure and ground state.", "r²SCAN puts the magnetic metals Cr, Fe and Co too low in energy beside many of their compounds, so one that has been made can seem unstable, most of all where that element is among its competing phases.", "r²SCAN can give a metal moments that are too large, or that the real one lacks, and can choose the wrong order."], "values": {"plasma_frequency_eV": 4.78, "rms_fermi_velocity_1e5_m_per_s": 3.5, "resistivity_times_mean_free_path_1e-16_ohm_m2": 8.25, "lowest_plasma_frequency_eV": 2.6, "highest_plasma_frequency_eV": 5.55, "resistivity_times_mean_free_path_along_best_axis_1e-16_ohm_m2": 6.08, "resistivity_times_mean_free_path_along_worst_axis_1e-16_ohm_m2": 28.7}, "structure": {"cell": {"a": 3.091, "c": 6.158}, "sites": [["Ti", "2g", 0, 0, 0.2588], ["Mo", "1c", 0.5, 0.5, 0], ["Fe", "1d", 0.5, 0.5, 0.5]], "relaxed_in": "r²SCAN", "starting_structure": "a calculated one from the Alexandria database"}, "ground_state": {"method": "r²SCAN", "program": "dft", "energy_above_hull_meV_per_atom": 85, "magnetic_order": "antiferromagnetic"}, "notes_on_the_results": {"notes": ["The plasma frequency is 5.55 eV in the ab plane and 2.60 along c, with a root mean square of 4.78. On their own k-mesh, these sums have 1.05 states per eV and atom at the Fermi level.", "The resistivity times λ is 6.08 × 10⁻¹⁶ Ω m² in the ab plane and 28.7 along c, with a harmonic mean of 8.25."]}, "run_times": {"this_property": ["r²SCAN single point with band energies, 8 runs (8 atoms, 1,800 k-points, spin-polarised): from 16 s (bands at 180 k-points) to 31 s (bands at 544 k-points) on 16 vCPUs, summing to 3.3 min.", "BoltzTraP2, band interpolation and Boltzmann transport, 4 runs (8 atoms, 20 bands): from 7 s (180 irreducible k-points) to 16 s (1,088 irreducible k-points) on 4 vCPUs (Intel Xeon), summing to 40 s.", "Together these used 55 vCPU-minutes."]}}